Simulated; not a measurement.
{"formula": "Ce2SiBr2", "space_group": "R-3m", "property": "electric field gradients and quadrupole couplings", "method": {"name": "r²SCAN+rVV10", "program": "dft", "known_error": "In our tests on 74 crystals, none a known magnet or with a U, 83 quadrupole couplings lay typically 10% from the measured ones, but small ones can be far off, and in four salts with nearly degenerate d orbitals Fe's Mössbauer splittings were mostly 1.6 to 3 times too large."}, "notes": ["The gradients are for atoms at rest. Vzz is the tensor's principal value of largest size. A coupling is the size of eQVzz/h, for the isotope's tabulated quadrupole moment Q (Stone, IAEA, INDC(NDS)-0833, 2021).", "Spin–orbit coupling is left out, which can move the gradients at and beside Ce. In our tests it moved some heavy elements' by next to nothing, and Bi's in Bi₂Se₃ by over half.", "The gradients are those of the magnetic state, whose order, uneven filling of the orbitals or slight distortion can give a site a gradient or an asymmetry that the structure's symmetry forbids. Where it makes a site's atoms differ, the largest is given. An NQR line leaves out the hyperfine field of that order, which would split it.", "The remaining notes are on the crystal's structure and ground state.", "r²SCAN leaves the 4f electron of trivalent Ce at the Fermi level, which can make an insulator a metal. A partly filled 4f shell has several states in r²SCAN, and a calculation can end in one that is up to 0.1 eV per atom above the lowest.", "Beside the open 4f shell of trivalent Ce, Eu or Yb, the gap in r²SCAN+rVV10 usually opens at the 4f levels, and was 4 to 8 times too narrow in our tests on five oxides.", "r²SCAN+rVV10 can choose the wrong magnetic order, or give one to a crystal that really has none."], "caution": "The crystal's structure or ground state is in some doubt; see the notes after the results.", "values": {"sites": {"Ce": {"Vzz_1e21_V_per_m2": null}, "Si": {"Vzz_1e21_V_per_m2": -0.27, "asymmetry": 0.0}, "Br": {"Vzz_1e21_V_per_m2": -1.92, "asymmetry": 0.0, "Vzz_axis": "along c", "isotope": "79Br", "quadrupole_coupling_size_MHz": 14.4, "highest_NQR_line_MHz": 7.18}}}, "structure": {"cell": {"a": 4.322, "c": 29.783}, "sites": [["Ce", "6c", 0, 0, 0.3899], ["Si", "3a", 0, 0, 0], ["Br", "6c", 0, 0, 0.2174]], "relaxed_in": "r²SCAN+rVV10", "starting_structure": "a calculated one from the Open Quantum Materials Database"}, "ground_state": {"method": "r²SCAN+rVV10", "program": "dft", "energy_above_hull_meV_per_atom": 11, "magnetic_order": "antiferromagnetic", "kind_of_order_is_decided_in_this_method": false}, "notes_on_the_results": {"notes": ["In 10²¹ V/m², Vzz comes out as +1.43 (asymmetry 0.00) at Ce. That isn't given as a value, since the f shell may be partly filled, and this calculation can't be relied on for which of its orbitals are filled.", "By Löwdin's projections, Br's p orbital along the axis of Vzz holds 1.80 electrons, and the two across it 1.78 each on average. These counts move charge from anions to cations, so they compare only between sites with like neighbours, and to about 0.03 electron. In our tests an imbalance of under 0.2 electron followed the gradient poorly.", "The remaining notes are on the crystal's structure and ground state.", "The magnetic order is undecided, since the states that were compared may fill their orbitals differently."]}, "run_times": {"this_property": ["r²SCAN+rVV10 single point with electric field gradients (10 atoms, 169 k-points, spin-polarised): 23 s on 16 vCPUs (AMD EPYC).", "r²SCAN+rVV10 single point (10 atoms, 169 k-points, spin-polarised): 21 s on 16 vCPUs (AMD EPYC).", "Together these used 12 vCPU-minutes."]}}